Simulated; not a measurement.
{"material": "amorphous La₀.₈Al₀.₂O₁.₂₉N₀.₁₄ on GaN", "family": "amorphous insulators on GaN and silicon carbide", "design": {"channel": "GaN", "host": "La", "guest": "Al", "share": 0.2, "nitrogen": 0.1}, "what": "one periodic stack of amorphous La₀.₈Al₀.₂O₁.₂₉N₀.₁₄ and GaN(0001), with two interfaces", "formula": "Al8Ga120La33H18N127O60", "method": "Quenched from the melt with the learned potential PET-MAD, and partly relaxed in r²SCAN with the channel's inner planes held. The barriers use this stack's line-up, HSE06 edges for the channel, and dielectric-dependent PBE0 edges for the vibrating glass. The channel is two mirrored halves, whose backs are capped with hydrogen and face each other across a gap.", "check_against_measurements": {"summary": "Barriers for holes were compared with 18 photoemission values from three groups, mostly of simple oxides on GaN. A change of insulator within one group's values was 0.63 eV off, against 1.03 eV for predicting no change, but among the metal oxides alone it was hardly better than predicting no change. Barriers for electrons failed the same check (1.6 eV off, no better than no change), and oxynitrides, the interface's own dipole and the other properties are unchecked.", "properties": {"barrier for holes": {"bar": "missed, with an error in a change of 0.63 eV, where 0.5 was allowed and predicting no change gives 1.03", "least_change_taken_as_resolved": "0.65 eV"}}, "failed": {"barrier for electrons": "an error in a change of 1.63 eV, against a bar of 0.50 and 1.60 for predicting no change"}}, "known_limit": "Against 12 measured cases on GaN and SiC, ten of this method's conduction edges were within about 0.8 eV, as often high as low. MgO's was about 3 eV too low, and that of an oxide of Al and Ti 1.5 eV too high. So a change in the barrier for electrons between insulators was no better than predicting none.", "caveats": ["By our own rule, a cell is partly crystallised if its cations' strongest Bragg peak is over half a perfect crystal's. Glassy ones have 0.15 to 0.4 of it, and some lie between.", "The hybrid's gaps of these glasses can miss those of real films by about 2 eV either way. Silica's is 9.9 eV against a measured 8.9 (Afanas'ev and Stesmans, 2000), and MgO's barriers on GaN are 2.3 eV for holes and 0.1 for electrons, against a measured 1.2 and 2.8 (Supardan and colleagues, 2019)."], "against_photoemission": "This very pair wasn't compared. In the check's La₂O₃ on GaN, the barrier for holes is 0.97 eV below one group's measured value. Nitrogen moves the valence edge, and this design may miss by another amount.", "quench_ps": 13.8, "partly_crystallised": false, "strongest_bragg_peak_of_the_cations": 0.244, "barriers_ev": {"electrons": 1.606, "holes": -0.585}, "r2scan_gap_at_one_k_point_ev": 1.519, "largest_force_left_ev_angstrom": 0.04, "structure_from_learned_potential": {"lattice_angstrom": [[9.567, 5.524, 0.0], [-9.567, 5.524, 0.0], [0.0, 0.0, 47.686]], "sites_fractional": [["Ga", 0.0066, 0.4994, 0.5775], ["Ga", 0.1702, 0.8338, 0.5895], ["Ga", 0.0077, 0.0021, 0.5907], ["Ga", 0.1808, 0.3405, 0.5863], ["Ga", 0.342, 0.6693, 0.5897], ["Ga", 0.3399, 0.168, 0.5905], ["Ga", 0.5079, 0.5038, 0.5885], ["Ga", 0.6726, 0.837, 0.5897], ["Ga", 0.5091, 0.0074, 0.5879], ["Ga", 0.6792, 0.3371, 0.5917], ["Ga", 0.8364, 0.6729, 0.5868], ["Ga", 0.8418, 0.1672, 0.5846], ["N", 0.175, 0.669, 0.5751], ["N", 0.3372, 0.0003, 0.576], ["N", 0.1737, 0.1686, 0.5758], ["N", 0.344, 0.5074, 0.5739], ["N", 0.5049, 0.8372, 0.5758], ["N", 0.5096, 0.335, 0.5767], ["N", 0.6698, 0.6704, 0.5745], ["N", 0.8409, 0.9988, 0.5747], ["N", 0.6753, 0.173, 0.574], ["N", 0.8394, 0.5035, 0.5745], ["N", 0.007, 0.8371, 0.575], ["N", 0.0106, 0.3347, 0.5728], ["Ga", 0.1713, 0.6708, 0.5329], ["Ga", 0.3341, 0.0007, 0.5345], ["Ga", 0.1674, 0.1656, 0.5345], ["Ga", 0.3353, 0.5016, 0.5335], ["Ga", 0.5013, 0.8341, 0.5345], ["Ga", 0.5009, 0.3331, 0.535], ["Ga", 0.6661, 0.6673, 0.5338], ["Ga", 0.8342, 0.998, 0.5339], ["Ga", 0.6669, 0.1678, 0.5336], ["Ga", 0.8303, 0.4997, 0.5329], ["Ga", 0.0012, 0.8347, 0.5342], ["Ga", 0.0012, 0.3309, 0.5317], ["N", 0.0, 0.5, 0.5205], ["N", 0.1667, 0.8333, 0.5205], ["N", 0.0, 0.0, 0.5205], ["N", 0.1667, 0.3333, 0.5205], ["N", 0.3333, 0.6667, 0.5205], ["N", 0.3333, 0.1667, 0.5205], ["N", 0.5, 0.5, 0.5205], ["N", 0.6667, 0.8333, 0.5205], ["N", 0.5, 0.0, 0.5205], ["N", 0.6667, 0.3333, 0.5205], ["N", 0.8333, 0.6667, 0.5205], ["N", 0.8333, 0.1667, 0.5205], ["Ga", 0.0, 0.5, 0.4795], ["Ga", 0.1667, 0.8333, 0.4795], ["Ga", 0.0, 0.0, 0.4795], ["Ga", 0.1667, 0.3333, 0.4795], ["Ga", 0.3333, 0.6667, 0.4795], ["Ga", 0.3333, 0.1667, 0.4795], ["Ga", 0.5, 0.5, 0.4795], ["Ga", 0.6667, 0.8333, 0.4795], ["Ga", 0.5, 0.0, 0.4795], ["Ga", 0.6667, 0.3333, 0.4795], ["Ga", 0.8333, 0.6667, 0.4795], ["Ga", 0.8333, 0.1667, 0.4795], ["N", 0.1667, 0.6667, 0.466], ["N", 0.3333, 1.0, 0.466], ["N", 0.1667, 0.1667, 0.466], ["N", 0.3333, 0.5, 0.466], ["N", 0.5, 0.8333, 0.466], ["N", 0.5, 0.3333, 0.466], ["N", 0.6667, 0.6667, 0.466], ["N", 0.8333, 1.0, 0.466], ["N", 0.6667, 0.1667, 0.466], ["N", 0.8333, 0.5, 0.466], ["N", 0.0, 0.8333, 0.466], ["N", 1.0, 0.3333, 0.466], ["Ga", 0.1667, 0.6667, 0.425], ["Ga", 0.3333, 1.0, 0.425], ["Ga", 0.1667, 0.1667, 0.425], ["Ga", 0.3333, 0.5, 0.425], ["Ga", 0.5, 0.8333, 0.425], ["Ga", 0.5, 0.3333, 0.425], ["Ga", 0.6667, 0.6667, 0.425], ["Ga", 0.8333, 1.0, 0.425], ["Ga", 0.6667, 0.1667, 0.425], ["Ga", 0.8333, 0.5, 0.425], ["Ga", 0.0, 0.8333, 0.425], ["Ga", 1.0, 0.3333, 0.425], ["N", 0.0, 0.5, 0.4116], ["N", 0.1667, 0.8333, 0.4116], ["N", 0.0, 0.0, 0.4116], ["N", 0.1667, 0.3333, 0.4116], ["N", 0.3333, 0.6667, 0.4116], ["N", 0.3333, 0.1667, 0.4116], ["N", 0.5, 0.5, 0.4116], ["N", 0.6667, 0.8333, 0.4116], ["N", 0.5, 0.0, 0.4116], ["N", 0.6667, 0.3333, 0.4116], ["N", 0.8333, 0.6667, 0.4116], ["N", 0.8333, 0.1667, 0.4116], ["Ga", 0.0, 0.5, 0.3705], ["Ga", 0.1667, 0.8333, 0.3705], ["Ga", 0.0, 0.0, 0.3705], ["Ga", 0.1667, 0.3333, 0.3705], ["Ga", 0.3333, 0.6667, 0.3705], ["Ga", 0.3333, 0.1667, 0.3705], ["Ga", 0.5, 0.5, 0.3705], ["Ga", 0.6667, 0.8333, 0.3705], ["Ga", 0.5, 0.0, 0.3705], ["Ga", 0.6667, 0.3333, 0.3705], ["Ga", 0.8333, 0.6667, 0.3705], ["Ga", 0.8333, 0.1667, 0.3705], ["N", 0.1667, 0.6667, 0.3571], ["N", 0.3333, 1.0, 0.3571], ["N", 0.1667, 0.1667, 0.3571], ["N", 0.3333, 0.5, 0.3571], ["N", 0.5, 0.8333, 0.3571], ["N", 0.5, 0.3333, 0.3571], ["N", 0.6667, 0.6667, 0.3571], ["N", 0.8333, 1.0, 0.3571], ["N", 0.6667, 0.1667, 0.3571], ["N", 0.8333, 0.5, 0.3571], ["N", 0.0, 0.8333, 0.3571], ["N", 1.0, 0.3333, 0.3571], ["H", 0.3333, 1.0, 0.3357], ["H", 0.1667, 0.1667, 0.3357], ["H", 0.3333, 0.5, 0.3357], ["H", 0.5, 0.8333, 0.3357], ["H", 0.6667, 0.6667, 0.3357], ["H", 0.6667, 0.1667, 0.3357], ["H", 0.8333, 0.5, 0.3357], ["H", 0.0, 0.8333, 0.3357], ["H", 1.0, 0.3333, 0.3357], ["Ga", 0.9961, 0.4957, 0.9973], ["Ga", 0.171, 0.8276, 0.0007], ["Ga", 0.0001, 0.9955, 0.9997], ["Ga", 0.1567, 0.3244, 0.9987], ["Ga", 0.3265, 0.6581, 0.999], ["Ga", 0.3299, 0.1628, 0.0084], ["Ga", 0.4907, 0.4894, 0.9963], ["Ga", 0.6615, 0.8313, 0.9968], ["Ga", 0.4999, 0.0061, 0.9981], ["Ga", 0.6688, 0.3341, 0.0073], ["Ga", 0.8353, 0.6679, 0.9989], ["Ga", 0.8361, 0.1666, 0.0083], ["N", 0.1605, 0.6568, 0.0137], ["N", 0.3349, 0.9991, 0.0149], ["N", 0.1633, 0.163, 0.0142], ["N", 0.3279, 0.4907, 0.0129], ["N", 0.4962, 0.8345, 0.0115], ["N", 0.4996, 0.3296, 0.0143], ["N", 0.6622, 0.6627, 0.0108], ["N", 0.8312, 0.9959, 0.0131], ["N", 0.668, 0.1663, 0.0146], ["N", 0.8329, 0.5013, 0.0138], ["N", 0.0021, 0.8305, 0.0134], ["N", 0.9988, 0.335, 0.0146], ["Ga", 0.1664, 0.6649, 0.0542], ["Ga", 0.3335, 0.9977, 0.0557], ["Ga", 0.1642, 0.1667, 0.0555], ["Ga", 0.333, 0.4992, 0.0536], ["Ga", 0.4994, 0.8328, 0.0531], ["Ga", 0.5001, 0.3354, 0.0561], ["Ga", 0.6658, 0.666, 0.0529], ["Ga", 0.8325, 0.9965, 0.055], ["Ga", 0.665, 0.1649, 0.0564], ["Ga", 0.8363, 0.5029, 0.0551], ["Ga", 0.0006, 0.8327, 0.0542], ["Ga", 0.0025, 0.3366, 0.0554], ["N", 0.0, 0.5, 0.0679], ["N", 0.1667, 0.8333, 0.0679], ["N", 0.0, 0.0, 0.0679], ["N", 0.1667, 0.3333, 0.0679], ["N", 0.3333, 0.6667, 0.0679], ["N", 0.3333, 0.1667, 0.0679], ["N", 0.5, 0.5, 0.0679], ["N", 0.6667, 0.8333, 0.0679], ["N", 0.5, 0.0, 0.0679], ["N", 0.6667, 0.3333, 0.0679], ["N", 0.8333, 0.6667, 0.0679], ["N", 0.8333, 0.1667, 0.0679], ["Ga", 0.0, 0.5, 0.1089], ["Ga", 0.1667, 0.8333, 0.1089], ["Ga", 0.0, 0.0, 0.1089], ["Ga", 0.1667, 0.3333, 0.1089], ["Ga", 0.3333, 0.6667, 0.1089], ["Ga", 0.3333, 0.1667, 0.1089], ["Ga", 0.5, 0.5, 0.1089], ["Ga", 0.6667, 0.8333, 0.1089], ["Ga", 0.5, 0.0, 0.1089], ["Ga", 0.6667, 0.3333, 0.1089], ["Ga", 0.8333, 0.6667, 0.1089], ["Ga", 0.8333, 0.1667, 0.1089], ["N", 0.1667, 0.6667, 0.1224], ["N", 0.3333, 1.0, 0.1224], ["N", 0.1667, 0.1667, 0.1224], ["N", 0.3333, 0.5, 0.1224], ["N", 0.5, 0.8333, 0.1224], ["N", 0.5, 0.3333, 0.1224], ["N", 0.6667, 0.6667, 0.1224], ["N", 0.8333, 1.0, 0.1224], ["N", 0.6667, 0.1667, 0.1224], ["N", 0.8333, 0.5, 0.1224], ["N", 0.0, 0.8333, 0.1224], ["N", 1.0, 0.3333, 0.1224], ["Ga", 0.1667, 0.6667, 0.1634], ["Ga", 0.3333, 1.0, 0.1634], ["Ga", 0.1667, 0.1667, 0.1634], ["Ga", 0.3333, 0.5, 0.1634], ["Ga", 0.5, 0.8333, 0.1634], ["Ga", 0.5, 0.3333, 0.1634], ["Ga", 0.6667, 0.6667, 0.1634], ["Ga", 0.8333, 1.0, 0.1634], ["Ga", 0.6667, 0.1667, 0.1634], ["Ga", 0.8333, 0.5, 0.1634], ["Ga", 0.0, 0.8333, 0.1634], ["Ga", 1.0, 0.3333, 0.1634], ["N", 0.0, 0.5, 0.1768], ["N", 0.1667, 0.8333, 0.1768], ["N", 0.0, 0.0, 0.1768], ["N", 0.1667, 0.3333, 0.1768], ["N", 0.3333, 0.6667, 0.1768], ["N", 0.3333, 0.1667, 0.1768], ["N", 0.5, 0.5, 0.1768], ["N", 0.6667, 0.8333, 0.1768], ["N", 0.5, 0.0, 0.1768], ["N", 0.6667, 0.3333, 0.1768], ["N", 0.8333, 0.6667, 0.1768], ["N", 0.8333, 0.1667, 0.1768], ["Ga", 0.0, 0.5, 0.2179], ["Ga", 0.1667, 0.8333, 0.2179], ["Ga", 0.0, 0.0, 0.2179], ["Ga", 0.1667, 0.3333, 0.2179], ["Ga", 0.3333, 0.6667, 0.2179], ["Ga", 0.3333, 0.1667, 0.2179], ["Ga", 0.5, 0.5, 0.2179], ["Ga", 0.6667, 0.8333, 0.2179], ["Ga", 0.5, 0.0, 0.2179], ["Ga", 0.6667, 0.3333, 0.2179], ["Ga", 0.8333, 0.6667, 0.2179], ["Ga", 0.8333, 0.1667, 0.2179], ["N", 0.1667, 0.6667, 0.2313], ["N", 0.3333, 1.0, 0.2313], ["N", 0.1667, 0.1667, 0.2313], ["N", 0.3333, 0.5, 0.2313], ["N", 0.5, 0.8333, 0.2313], ["N", 0.5, 0.3333, 0.2313], ["N", 0.6667, 0.6667, 0.2313], ["N", 0.8333, 1.0, 0.2313], ["N", 0.6667, 0.1667, 0.2313], ["N", 0.8333, 0.5, 0.2313], ["N", 0.0, 0.8333, 0.2313], ["N", 1.0, 0.3333, 0.2313], ["H", 0.3333, 1.0, 0.2527], ["H", 0.1667, 0.1667, 0.2527], ["H", 0.3333, 0.5, 0.2527], ["H", 0.5, 0.8333, 0.2527], ["H", 0.6667, 0.6667, 0.2527], ["H", 0.6667, 0.1667, 0.2527], ["H", 0.8333, 0.5, 0.2527], ["H", 0.0, 0.8333, 0.2527], ["H", 1.0, 0.3333, 0.2527], ["N", 0.9619, 0.0284, 0.687], ["La", 0.2123, 0.9796, 0.6599], ["N", 0.8278, 0.3298, 0.8315], ["La", 0.4832, 0.2251, 0.9313], ["O", 0.9615, 0.7426, 0.7668], ["O", 0.8226, 0.6873, 0.8208], ["O", 0.1153, 0.4531, 0.8116], ["La", 0.5153, 0.8639, 0.6575], ["N", 0.7159, 0.3435, 0.6315], ["La", 0.0993, 0.5737, 0.8817], ["N", 0.7265, 0.1213, 0.674], ["O", 0.9767, 0.6391, 0.9113], ["O", 0.6584, 0.6191, 0.8819], ["O", 0.4443, 0.2308, 0.7587], ["La", 0.8269, 0.8151, 0.6577], ["N", 0.5957, 0.0259, 0.7611], ["O", 0.8914, 0.2419, 0.7797], ["O", 0.5353, 0.2032, 0.8813], ["La", 0.8426, 0.6033, 0.7306], ["La", 0.8945, 0.7726, 0.8683], ["O", 0.6692, 0.8475, 0.9585], ["O", 0.3012, 0.765, 0.8895], ["O", 0.1302, 0.9876, 0.8553], ["Al", 0.286, 0.4865, 0.8228], ["O", 0.3749, 0.6543, 0.8365], ["O", 0.9935, 0.1616, 0.8261], ["Al", 0.8701, 0.531, 0.9399], ["O", 0.0189, 0.5062, 0.7295], ["La", 0.8714, 0.9241, 0.8066], ["La", 0.6522, 0.2464, 0.7944], ["O", 0.0952, 0.2767, 0.9627], ["O", 0.6253, 0.5937, 0.7425], ["O", 0.6749, 0.8405, 0.6282], ["O", 0.3185, 0.6357, 0.9614], ["O", 0.3626, 0.1749, 0.6921], ["O", 0.2039, 0.3697, 0.6244], ["La", 0.1455, 0.4399, 0.7601], ["La", 0.6183, 0.5575, 0.7926], ["Al", 0.786, 0.0977, 0.7575], ["O", 0.109, 0.0101, 0.7846], ["O", 0.3443, 0.1579, 0.6294], ["La", 0.2959, 0.2273, 0.7948], ["O", 0.4589, 0.6467, 0.9128], ["Al", 0.7123, 0.1767, 0.6384], ["O", 0.9524, 0.2375, 0.8951], ["O", 0.2202, 0.809, 0.7917], ["O", 0.9511, 0.9546, 0.9049], ["O", 0.8627, 0.1604, 0.7241], ["La", 0.2778, 0.4329, 0.9351], ["La", 0.9602, 0.5769, 0.6424], ["O", 0.0173, 0.003, 0.6296], ["La", 0.0964, 0.164, 0.8711], ["La", 0.0353, 0.2211, 0.6541], ["O", 0.0143, 0.4296, 0.6711], ["La", 0.6441, 0.6327, 0.9337], ["O", 0.1979, 0.9399, 0.7369], ["O", 0.9397, 0.6862, 0.6813], ["O", 0.8578, 0.6643, 0.9603], ["O", 0.4951, 0.5018, 0.6274], ["La", 0.4248, 0.3899, 0.7199], ["O", 0.3533, 0.4661, 0.7904], ["O", 0.9485, 0.4611, 0.9607], ["Al", 0.1363, 0.8754, 0.7709], ["O", 0.6394, 0.9734, 0.9034], ["La", 0.8678, 0.0618, 0.9335], ["O", 0.3301, 0.2931, 0.9018], ["La", 0.0513, 0.0506, 0.733], ["N", 0.4674, 0.437, 0.9584], ["O", 0.5254, 0.0677, 0.9618], ["O", 0.7665, 0.4659, 0.7757], ["La", 0.0832, 0.876, 0.9345], ["O", 0.9957, 0.9856, 0.962], ["Al", 0.9516, 0.2877, 0.8154], ["O", 0.8288, 0.6626, 0.6249], ["O", 0.6527, 0.3998, 0.7018], ["O", 0.3359, 0.6302, 0.7383], ["O", 0.5184, 0.3328, 0.8181], ["O", 0.3481, 0.66, 0.629], ["La", 0.5016, 0.3875, 0.8669], ["O", 0.6676, 0.8563, 0.6957], ["La", 0.4269, 0.0556, 0.7262], ["La", 0.5817, 0.7801, 0.7415], ["O", 0.6161, 0.7691, 0.791], ["O", 0.6996, 0.4265, 0.9272], ["O", 0.8609, 0.185, 0.6226], ["O", 0.546, 0.0362, 0.6261], ["O", 0.5286, 0.986, 0.8392], ["La", 0.8254, 0.3301, 0.7011], ["O", 0.782, 0.8939, 0.8518], ["O", 0.2038, 0.2768, 0.746], ["O", 0.8357, 0.9664, 0.7583], ["O", 0.3091, 0.0004, 0.9143], ["N", 0.3425, 0.488, 0.6807], ["La", 0.4246, 0.8435, 0.9352], ["O", 0.0504, 0.6849, 0.8519], ["O", 0.3397, 0.8685, 0.6864], ["O", 0.2212, 0.8407, 0.9644], ["Al", 0.8013, 0.0359, 0.6954], ["La", 0.5267, 0.3428, 0.6553], ["La", 0.446, 0.8402, 0.802], ["O", 0.1553, 0.8036, 0.6278], ["La", 0.3246, 0.9697, 0.8679], ["O", 0.2885, 0.3568, 0.8437], ["La", 0.968, 0.5996, 0.8072], ["La", 0.2186, 0.6116, 0.6963], ["La", 0.5544, 0.776, 0.8718], ["La", 0.724, 0.1636, 0.8703], ["Al", 0.3503, 0.5085, 0.6423]]}, "structure_after_r2scan": {"lattice_angstrom": [[9.567, 5.524, 0.0], [-9.567, 5.524, 0.0], [0.0, 0.0, 47.686]], "sites_fractional": [["Ga", 0.0035, 0.4988, 0.5781], ["Ga", 0.1661, 0.8325, 0.5899], ["Ga", 0.0035, 0.0012, 0.5912], ["Ga", 0.1757, 0.3376, 0.5861], ["Ga", 0.3378, 0.6679, 0.5895], ["Ga", 0.3348, 0.1653, 0.5908], ["Ga", 0.5034, 0.5028, 0.5889], ["Ga", 0.6672, 0.8357, 0.5898], ["Ga", 0.5053, 0.0065, 0.5874], ["Ga", 0.6741, 0.3363, 0.5919], ["Ga", 0.8325, 0.6734, 0.5867], ["Ga", 0.8378, 0.1663, 0.5855], ["N", 0.1717, 0.6684, 0.5749], ["N", 0.3333, 0.9988, 0.5757], ["N", 0.1698, 0.1666, 0.5755], ["N", 0.3399, 0.5057, 0.5738], ["N", 0.5007, 0.836, 0.5754], ["N", 0.5045, 0.3339, 0.5767], ["N", 0.6651, 0.6692, 0.5744], ["N", 0.8369, 0.9981, 0.575], ["N", 0.6725, 0.1727, 0.5739], ["N", 0.8367, 0.5037, 0.5747], ["N", 0.0037, 0.8368, 0.5749], ["N", 0.0063, 0.3335, 0.5728], ["Ga", 0.1709, 0.6705, 0.5333], ["Ga", 0.3334, 0.0005, 0.5347], ["Ga", 0.167, 0.1651, 0.5346], ["Ga", 0.3351, 0.5015, 0.5337], ["Ga", 0.5008, 0.8339, 0.5345], ["Ga", 0.5002, 0.3329, 0.5353], ["Ga", 0.6653, 0.6671, 0.534], ["Ga", 0.8339, 0.9981, 0.5344], ["Ga", 0.6669, 0.1679, 0.5338], ["Ga", 0.8301, 0.4998, 0.5333], ["Ga", 0.001, 0.8349, 0.5344], ["Ga", 0.0007, 0.3308, 0.5321], ["N", 0.0, 0.5, 0.5205], ["N", 0.1667, 0.8333, 0.5205], ["N", 0.0, 0.0, 0.5205], ["N", 0.1667, 0.3333, 0.5205], ["N", 0.3333, 0.6667, 0.5205], ["N", 0.3333, 0.1667, 0.5205], ["N", 0.5, 0.5, 0.5205], ["N", 0.6667, 0.8333, 0.5205], ["N", 0.5, 0.0, 0.5205], ["N", 0.6667, 0.3333, 0.5205], ["N", 0.8333, 0.6667, 0.5205], ["N", 0.8333, 0.1667, 0.5205], ["Ga", 0.0, 0.5, 0.4795], ["Ga", 0.1667, 0.8333, 0.4795], ["Ga", 0.0, 0.0, 0.4795], ["Ga", 0.1667, 0.3333, 0.4795], ["Ga", 0.3333, 0.6667, 0.4795], ["Ga", 0.3333, 0.1667, 0.4795], ["Ga", 0.5, 0.5, 0.4795], ["Ga", 0.6667, 0.8333, 0.4795], ["Ga", 0.5, 0.0, 0.4795], ["Ga", 0.6667, 0.3333, 0.4795], ["Ga", 0.8333, 0.6667, 0.4795], ["Ga", 0.8333, 0.1667, 0.4795], ["N", 0.1667, 0.6667, 0.466], ["N", 0.3333, 1.0, 0.466], ["N", 0.1667, 0.1667, 0.466], ["N", 0.3333, 0.5, 0.466], ["N", 0.5, 0.8333, 0.466], ["N", 0.5, 0.3333, 0.466], ["N", 0.6667, 0.6667, 0.466], ["N", 0.8333, 1.0, 0.466], ["N", 0.6667, 0.1667, 0.466], ["N", 0.8333, 0.5, 0.466], ["N", 0.0, 0.8333, 0.466], ["N", 1.0, 0.3333, 0.466], ["Ga", 0.1667, 0.6667, 0.425], ["Ga", 0.3333, 1.0, 0.425], ["Ga", 0.1667, 0.1667, 0.425], ["Ga", 0.3333, 0.5, 0.425], ["Ga", 0.5, 0.8333, 0.425], ["Ga", 0.5, 0.3333, 0.425], ["Ga", 0.6667, 0.6667, 0.425], ["Ga", 0.8333, 1.0, 0.425], ["Ga", 0.6667, 0.1667, 0.425], ["Ga", 0.8333, 0.5, 0.425], ["Ga", 0.0, 0.8333, 0.425], ["Ga", 1.0, 0.3333, 0.425], ["N", 0.0, 0.5, 0.4116], ["N", 0.1667, 0.8333, 0.4116], ["N", 0.0, 0.0, 0.4116], ["N", 0.1667, 0.3333, 0.4116], ["N", 0.3333, 0.6667, 0.4116], ["N", 0.3333, 0.1667, 0.4116], ["N", 0.5, 0.5, 0.4116], ["N", 0.6667, 0.8333, 0.4116], ["N", 0.5, 0.0, 0.4116], ["N", 0.6667, 0.3333, 0.4116], ["N", 0.8333, 0.6667, 0.4116], ["N", 0.8333, 0.1667, 0.4116], ["Ga", 0.0, 0.5, 0.3705], ["Ga", 0.1667, 0.8333, 0.3705], ["Ga", 0.0, 0.0, 0.3705], ["Ga", 0.1667, 0.3333, 0.3705], ["Ga", 0.3333, 0.6667, 0.3705], ["Ga", 0.3333, 0.1667, 0.3705], ["Ga", 0.5, 0.5, 0.3705], ["Ga", 0.6667, 0.8333, 0.3705], ["Ga", 0.5, 0.0, 0.3705], ["Ga", 0.6667, 0.3333, 0.3705], ["Ga", 0.8333, 0.6667, 0.3705], ["Ga", 0.8333, 0.1667, 0.3705], ["N", 0.1667, 0.6667, 0.3571], ["N", 0.3333, 1.0, 0.3571], ["N", 0.1667, 0.1667, 0.3571], ["N", 0.3333, 0.5, 0.3571], ["N", 0.5, 0.8333, 0.3571], ["N", 0.5, 0.3333, 0.3571], ["N", 0.6667, 0.6667, 0.3571], ["N", 0.8333, 1.0, 0.3571], ["N", 0.6667, 0.1667, 0.3571], ["N", 0.8333, 0.5, 0.3571], ["N", 0.0, 0.8333, 0.3571], ["N", 1.0, 0.3333, 0.3571], ["H", 0.3333, 1.0, 0.3357], ["H", 0.1667, 0.1667, 0.3357], ["H", 0.3333, 0.5, 0.3357], ["H", 0.5, 0.8333, 0.3357], ["H", 0.6667, 0.6667, 0.3357], ["H", 0.6667, 0.1667, 0.3357], ["H", 0.8333, 0.5, 0.3357], ["H", 0.0, 0.8333, 0.3357], ["H", 1.0, 0.3333, 0.3357], ["Ga", 0.9932, 0.4965, 0.9975], ["Ga", 0.1671, 0.8282, 0.0005], ["Ga", 0.9987, 0.9969, 0.9992], ["Ga", 0.1554, 0.3264, 0.9988], ["Ga", 0.3235, 0.6585, 0.999], ["Ga", 0.3295, 0.1648, 0.007], ["Ga", 0.4864, 0.4891, 0.9959], ["Ga", 0.6588, 0.8316, 0.9968], ["Ga", 0.4977, 0.0067, 0.9982], ["Ga", 0.6687, 0.3344, 0.0056], ["Ga", 0.8323, 0.6682, 0.9987], ["Ga", 0.8372, 0.1694, 0.007], ["N", 0.1582, 0.6581, 0.0138], ["N", 0.3322, 0.9998, 0.0148], ["N", 0.1626, 0.1641, 0.0141], ["N", 0.3259, 0.4921, 0.0132], ["N", 0.494, 0.835, 0.0117], ["N", 0.4998, 0.3309, 0.0141], ["N", 0.6597, 0.6632, 0.0109], ["N", 0.8297, 0.9975, 0.0129], ["N", 0.6679, 0.1671, 0.0143], ["N", 0.8307, 0.5025, 0.014], ["N", 0.999, 0.8313, 0.0135], ["N", 0.9979, 0.3373, 0.015], ["Ga", 0.1658, 0.6649, 0.054], ["Ga", 0.333, 0.9982, 0.0552], ["Ga", 0.1644, 0.1667, 0.055], ["Ga", 0.3326, 0.4993, 0.0535], ["Ga", 0.4989, 0.8328, 0.0529], ["Ga", 0.5003, 0.3353, 0.0555], ["Ga", 0.6654, 0.6659, 0.0525], ["Ga", 0.8323, 0.9971, 0.0545], ["Ga", 0.6654, 0.1654, 0.0557], ["Ga", 0.8355, 0.5027, 0.0547], ["Ga", 1.0, 0.8326, 0.0539], ["Ga", 0.002, 0.3365, 0.0552], ["N", 0.0, 0.5, 0.0679], ["N", 0.1667, 0.8333, 0.0679], ["N", 0.0, 0.0, 0.0679], ["N", 0.1667, 0.3333, 0.0679], ["N", 0.3333, 0.6667, 0.0679], ["N", 0.3333, 0.1667, 0.0679], ["N", 0.5, 0.5, 0.0679], ["N", 0.6667, 0.8333, 0.0679], ["N", 0.5, 0.0, 0.0679], ["N", 0.6667, 0.3333, 0.0679], ["N", 0.8333, 0.6667, 0.0679], ["N", 0.8333, 0.1667, 0.0679], ["Ga", 0.0, 0.5, 0.1089], ["Ga", 0.1667, 0.8333, 0.1089], ["Ga", 0.0, 0.0, 0.1089], ["Ga", 0.1667, 0.3333, 0.1089], ["Ga", 0.3333, 0.6667, 0.1089], ["Ga", 0.3333, 0.1667, 0.1089], ["Ga", 0.5, 0.5, 0.1089], ["Ga", 0.6667, 0.8333, 0.1089], ["Ga", 0.5, 0.0, 0.1089], ["Ga", 0.6667, 0.3333, 0.1089], ["Ga", 0.8333, 0.6667, 0.1089], ["Ga", 0.8333, 0.1667, 0.1089], ["N", 0.1667, 0.6667, 0.1224], ["N", 0.3333, 1.0, 0.1224], ["N", 0.1667, 0.1667, 0.1224], ["N", 0.3333, 0.5, 0.1224], ["N", 0.5, 0.8333, 0.1224], ["N", 0.5, 0.3333, 0.1224], ["N", 0.6667, 0.6667, 0.1224], ["N", 0.8333, 1.0, 0.1224], ["N", 0.6667, 0.1667, 0.1224], ["N", 0.8333, 0.5, 0.1224], ["N", 0.0, 0.8333, 0.1224], ["N", 1.0, 0.3333, 0.1224], ["Ga", 0.1667, 0.6667, 0.1634], ["Ga", 0.3333, 1.0, 0.1634], ["Ga", 0.1667, 0.1667, 0.1634], ["Ga", 0.3333, 0.5, 0.1634], ["Ga", 0.5, 0.8333, 0.1634], ["Ga", 0.5, 0.3333, 0.1634], ["Ga", 0.6667, 0.6667, 0.1634], ["Ga", 0.8333, 1.0, 0.1634], ["Ga", 0.6667, 0.1667, 0.1634], ["Ga", 0.8333, 0.5, 0.1634], ["Ga", 0.0, 0.8333, 0.1634], ["Ga", 1.0, 0.3333, 0.1634], ["N", 0.0, 0.5, 0.1768], ["N", 0.1667, 0.8333, 0.1768], ["N", 0.0, 0.0, 0.1768], ["N", 0.1667, 0.3333, 0.1768], ["N", 0.3333, 0.6667, 0.1768], ["N", 0.3333, 0.1667, 0.1768], ["N", 0.5, 0.5, 0.1768], ["N", 0.6667, 0.8333, 0.1768], ["N", 0.5, 0.0, 0.1768], ["N", 0.6667, 0.3333, 0.1768], ["N", 0.8333, 0.6667, 0.1768], ["N", 0.8333, 0.1667, 0.1768], ["Ga", 0.0, 0.5, 0.2179], ["Ga", 0.1667, 0.8333, 0.2179], ["Ga", 0.0, 0.0, 0.2179], ["Ga", 0.1667, 0.3333, 0.2179], ["Ga", 0.3333, 0.6667, 0.2179], ["Ga", 0.3333, 0.1667, 0.2179], ["Ga", 0.5, 0.5, 0.2179], ["Ga", 0.6667, 0.8333, 0.2179], ["Ga", 0.5, 0.0, 0.2179], ["Ga", 0.6667, 0.3333, 0.2179], ["Ga", 0.8333, 0.6667, 0.2179], ["Ga", 0.8333, 0.1667, 0.2179], ["N", 0.1667, 0.6667, 0.2313], ["N", 0.3333, 1.0, 0.2313], ["N", 0.1667, 0.1667, 0.2313], ["N", 0.3333, 0.5, 0.2313], ["N", 0.5, 0.8333, 0.2313], ["N", 0.5, 0.3333, 0.2313], ["N", 0.6667, 0.6667, 0.2313], ["N", 0.8333, 1.0, 0.2313], ["N", 0.6667, 0.1667, 0.2313], ["N", 0.8333, 0.5, 0.2313], ["N", 0.0, 0.8333, 0.2313], ["N", 1.0, 0.3333, 0.2313], ["H", 0.3333, 1.0, 0.2527], ["H", 0.1667, 0.1667, 0.2527], ["H", 0.3333, 0.5, 0.2527], ["H", 0.5, 0.8333, 0.2527], ["H", 0.6667, 0.6667, 0.2527], ["H", 0.6667, 0.1667, 0.2527], ["H", 0.8333, 0.5, 0.2527], ["H", 0.0, 0.8333, 0.2527], ["H", 1.0, 0.3333, 0.2527], ["N", 0.9436, 0.0288, 0.6873], ["La", 0.1929, 0.974, 0.6612], ["N", 0.8066, 0.3216, 0.8318], ["La", 0.4673, 0.2246, 0.9311], ["O", 0.9358, 0.739, 0.7664], ["O", 0.798, 0.6781, 0.8208], ["O", 0.0917, 0.4514, 0.8122], ["La", 0.5001, 0.8663, 0.6575], ["N", 0.7048, 0.3431, 0.6314], ["La", 0.0935, 0.573, 0.8797], ["N", 0.7077, 0.1193, 0.6738], ["O", 0.9665, 0.632, 0.9114], ["O", 0.6429, 0.617, 0.8818], ["O", 0.4162, 0.2262, 0.7594], ["La", 0.8141, 0.8187, 0.6578], ["N", 0.5734, 0.0232, 0.7617], ["O", 0.8712, 0.2424, 0.7792], ["O", 0.5176, 0.207, 0.8815], ["La", 0.8187, 0.5977, 0.7307], ["La", 0.878, 0.7644, 0.8677], ["O", 0.6622, 0.845, 0.9586], ["O", 0.2927, 0.7668, 0.8894], ["O", 0.1167, 0.9855, 0.8568], ["Al", 0.2624, 0.4864, 0.8233], ["O", 0.354, 0.6536, 0.8373], ["O", 0.9809, 0.1594, 0.8236], ["Al", 0.8597, 0.5277, 0.94], ["O", 0.0035, 0.508, 0.7286], ["La", 0.8514, 0.9166, 0.8057], ["La", 0.6251, 0.237, 0.7959], ["O", 0.0863, 0.2789, 0.9636], ["O", 0.6036, 0.5919, 0.7419], ["O", 0.6609, 0.8388, 0.628], ["O", 0.3084, 0.635, 0.9617], ["O", 0.3356, 0.1719, 0.6919], ["O", 0.193, 0.3644, 0.6238], ["La", 0.1221, 0.4394, 0.7606], ["La", 0.5933, 0.5496, 0.7922], ["Al", 0.7648, 0.0966, 0.7578], ["O", 0.0923, 0.9997, 0.7851], ["O", 0.332, 0.1499, 0.6293], ["La", 0.2661, 0.2236, 0.7951], ["O", 0.4461, 0.6435, 0.9127], ["Al", 0.704, 0.1778, 0.6383], ["O", 0.9339, 0.2301, 0.8957], ["O", 0.1948, 0.7877, 0.7885], ["O", 0.923, 0.9377, 0.9057], ["O", 0.8374, 0.1568, 0.7241], ["La", 0.2621, 0.4324, 0.9341], ["La", 0.9425, 0.5764, 0.6432], ["O", 0.0083, 0.0011, 0.6298], ["La", 0.0698, 0.1556, 0.8698], ["La", 0.0308, 0.2282, 0.6563], ["O", 0.9991, 0.4279, 0.6706], ["La", 0.6328, 0.63, 0.9331], ["O", 0.1748, 0.9326, 0.7361], ["O", 0.9231, 0.689, 0.6811], ["O", 0.8493, 0.6629, 0.9602], ["O", 0.4834, 0.4977, 0.6275], ["La", 0.3939, 0.394, 0.7199], ["O", 0.3291, 0.4657, 0.791], ["O", 0.9295, 0.452, 0.9619], ["Al", 0.1139, 0.8646, 0.7698], ["O", 0.622, 0.9711, 0.9032], ["La", 0.8523, 0.0546, 0.9331], ["O", 0.3106, 0.2891, 0.9024], ["La", 0.0309, 0.0447, 0.7332], ["N", 0.4517, 0.4325, 0.9585], ["O", 0.5169, 0.0693, 0.9623], ["O", 0.741, 0.4572, 0.7756], ["La", 0.0703, 0.8715, 0.9334], ["O", 0.9945, 0.9878, 0.9618], ["Al", 0.9312, 0.2828, 0.8149], ["O", 0.8173, 0.6664, 0.6246], ["O", 0.6329, 0.3936, 0.7009], ["O", 0.3196, 0.609, 0.7359], ["O", 0.4886, 0.3251, 0.8186], ["O", 0.3393, 0.6573, 0.6285], ["La", 0.4762, 0.3867, 0.8667], ["O", 0.6473, 0.8552, 0.6954], ["La", 0.4081, 0.061, 0.7271], ["La", 0.5623, 0.7792, 0.7419], ["O", 0.5937, 0.7649, 0.7914], ["O", 0.6882, 0.4241, 0.9281], ["O", 0.8549, 0.1878, 0.6232], ["O", 0.5407, 0.0373, 0.6252], ["O", 0.51, 0.9951, 0.8378], ["La", 0.8074, 0.3277, 0.7009], ["O", 0.773, 0.8969, 0.8516], ["O", 0.176, 0.2737, 0.7459], ["O", 0.8141, 0.9647, 0.7582], ["O", 0.3008, 0.9981, 0.9155], ["N", 0.3158, 0.4745, 0.6794], ["La", 0.4108, 0.8444, 0.9348], ["O", 0.034, 0.6802, 0.8509], ["O", 0.3226, 0.8678, 0.6859], ["O", 0.2068, 0.8371, 0.964], ["Al", 0.7813, 0.0345, 0.6955], ["La", 0.5094, 0.3349, 0.6559], ["La", 0.4237, 0.837, 0.8024], ["O", 0.1443, 0.799, 0.6277], ["La", 0.3133, 0.9718, 0.8683], ["O", 0.2613, 0.3586, 0.8452], ["La", 0.9436, 0.59, 0.8067], ["La", 0.2002, 0.6101, 0.696], ["La", 0.5434, 0.777, 0.8717], ["La", 0.7084, 0.1699, 0.8713], ["Al", 0.3371, 0.5041, 0.6416]]}, "definitions": "The barrier for holes is the channel's valence edge less the insulator's, and that for electrons is the insulator's conduction edge less the channel's. By our own rule, the glass's valence edge passes over one filled level for every 20 anions, which in oxides usually puts it 0.2 to 0.7 eV under the highest, and with nitrogen can put it further. Its conduction edge passes over up to as many empty levels that are spread over fewer than ten atoms.", "run_times": ["r²SCAN and HSE06 on the channel's crystal (4 atoms): 11 s on 16 vCPUs (Intel Xeon).", "melt, quench and vibrations of the glass with PET-MAD, 6 runs (97 atoms): 1,445 to 1,793 s each on 4 vCPUs (AMD EPYC).", "r²SCAN relaxation of the glass in the DFT code, 6 runs (97 atoms): 278 to 640 s each on 16 vCPUs (AMD EPYC, Intel Xeon).", "levels of the glass in the DFT code, once with HSE06 and twice with dielectric-dependent PBE0, 6 runs (97 atoms): 256 to 972 s each on 16 vCPUs (AMD EPYC, Intel Xeon).", "melt and quench of the insulator on the channel with PET-MAD, 10 runs (276 atoms): 503 to 1,625 s each on 16 vCPUs (AMD EPYC, Intel Xeon).", "r²SCAN relaxation of the stack in the DFT code, 10 runs (366 atoms): 636 to 1,813 s each on 16 vCPUs (Intel Xeon)."]}